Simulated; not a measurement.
{"formula": "PbO2", "space_group": "Pa-3", "property": "a calculation that gave no result", "of": {"calculation": "a search for hops in a learned potential", "settings": {"ion": "O", "by": "interstitial"}}, "method": {"name": "a search for hops in a learned potential, for the crystal as relaxed in r²SCAN", "program": "UPET 0.3.1, and the DFT code"}, "caution": "The crystal's structure or ground state is in some doubt; see the notes after the results.", "structure": {"cell": {"a": 5.367}, "sites": [["Pb", "4a", 0, 0, 0], ["O", "8c", 0.3369, 0.3369, 0.3369]], "relaxed_in": "r²SCAN", "starting_structure": "a calculated one from the Materials Cloud three-dimensional crystals database, as copied in the data set Massive Atomic Diversity"}, "ground_state": {"method": "r²SCAN", "program": "dft", "energy_above_hull_meV_per_atom": 35, "magnetic_order": "none"}, "notes_on_the_results": {"notes": ["No barrier is given for interstitial O, since the search in the learned potential failed to reach the saddle of a hop that may decide the barrier, and a second search, in PET-OMat, gave no sound path either. So DFT had no sound path to calculate. The search ran in the learned potential PET-MAD, in a supercell of 48 atoms that repeats every 9.3 Å, with the crystal's lattice held. The interstitial and its saddles were then relaxed again in a cell of 192 atoms (15.2 Å), whose energies are given. The interstitial can rest in several forms. Form A is at (0.36, 0.47, 0.45), with 1 Pb at 2.16 Å and 1 O at 1.38 Å. Form B, which is 0.05 eV higher, is at (0.19, 0.32, 0.28), with 1 Pb at 2.12 Å and 1 O at 1.39 Å. Energies are counted from the interstitial's lowest form. The interstitial's lowest hops are one from form A to form B, in which 2 atoms move together, by 0.95 and 0.86 Å, with its saddle at 0.09 eV; another from form A to form B, in which 2 atoms move together, by 0.95 and 0.86 Å, at 0.16 eV; one from form A to form A, in which 2 atoms move together, by 2.31 and 0.95 Å, at 1.12 eV; one from form B to form B, in which 2 atoms move together, by 2.65 and 0.86 Å, at 1.12 eV; one from form A to form B, in which 2 atoms move together, by 2.81 and 0.95 Å, at 1.12 eV. Of 33 candidate hops, 6 were followed to a saddle. The search dropped 8 of the 33 beforehand, for lying over about 5 eV halfway or for sliding to another resting place. As the potential relaxes them, without DFT, the hops that it followed to a saddle cross the crystal in all three directions at 1.12 eV, which is at best an upper limit. That figure doesn't count as a value. Halfway along, and roughly relaxed by the potential in the smaller cell, 3 hops whose saddles weren't reached lie at 0.26 eV, 0.29 eV and 0.32 eV. The search broke down there, so that is no result. Every barrier, place, length and energy here, but the perfect crystal's, comes from structures that the learned potential relaxed and DFT didn't. Fixed settings of the search for hops, unless a run says otherwise: BFGS relaxes the defect's forms to 0.015 eV/Å or for 150 steps, whichever comes first. Each hop is first relaxed halfway along, in up to 5 of the roomiest ways past the atoms in between. Only hops that may bear on a barrier, and a few more, get a band, by one of those ways. Another way gets one only if its middle lies below that band's top, so a lower way can be missed. A band starts with 5 to 9 images between its ends, and has springs of 1 eV/Å² and the improved tangent. FIRE moves it to 0.3 eV/Å or for 25 steps, and then, with its top image climbing and looser limits for the others, to 0.04 eV/Å or for 80 steps. A band that passes a resting place is split there. A top image that hasn't settled is then moved on its own, by BFGS. A hop is given up if its ends relax to other places, if over 0.12 eV/Å is left on its top image, or if an atom jumps over 2.2 Å between images. In a larger cell BFGS relaxes each form and saddle to 0.01 eV/Å or for 110 steps, with a saddle kept from moving along its unstable mode, or along its band if none is found. It counts as lost there if its fastest atom's distance to one of its 4 nearest neighbours changes by over 0.3 Å. Any band still running 120 minutes into the search is stopped, and so is any relaxation at 180 minutes. Fixed settings of the denser bands in PET-MAD: up to 12 hops that still have no saddle, and may decide the easiest path or the barrier that was asked for, get such bands from two starts, and keep the lower. Those have 7 to 35 images between their ends, whatever number the run has set, and springs of 5 eV/Å². FIRE moves them whole for up to 250 steps, and only then do their top images climb, by BFGS. They are given up 220 minutes into the search, and in this potential the search's other two limits on time are 180 minutes longer than usual. Within one search, any second potential only recalculates the energies, with no atom moved, and its figures aren't given here.", "The remaining notes are on the crystal's structure and ground state.", "The crystal lies 35 meV per atom above another structure of this formula, a measured one (COD 9014175) in space group P4_2/mnm.", "The ground state's bands, in r²SCAN, touch or overlap only slightly, and that functional can close a real gap."]}, "run_times": {"this_calculation": ["The learned potential PET-MAD, relaxations and nudged elastic bands for an interstitial's hops, then single points of the smaller cell in PET-OMat (49 atoms, at least 6 paths, minima and saddles relaxed again with 193 atoms): 84 min on 16 vCPUs (AMD EPYC).", "The learned potential PET-OMat, relaxations and nudged elastic bands for an interstitial's hops, unfinished (49 atoms): 31 s on 16 vCPUs (AMD EPYC).", "Together these used 22 vCPU-hours."]}}